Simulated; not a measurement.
{"formula": "YAu3Si2", "space_group": "C2/m", "property": "surface energy and work function", "of": {"face": "(0 1 0)", "termination": "YAu3Si2, with YAu3Si2 at 2.15 Å beneath it as cut"}, "method": {"name": "r²SCAN on a slab", "program": "dft", "known_error": "In our r²SCAN tests, work functions were 0.2 eV too low on average and up to 0.7 (37 faces of 16 crystals), and five elements' mean surface energies within 21% of measurement; compounds' are untested."}, "notes": ["The surface stress is rough: in our test on one face of a metal, it went from 0.8 to 1.9 N/m with the mesh and the thickness.", "The slab is bare and stoichiometric. A learned potential (PET-OMat) chose its cut and starting positions, from which r²SCAN relaxed it. A reconstruction may have been missed, and no other thickness was tried.", "The values leave out spin–orbit coupling."], "structure": {"cell": {"a": 15.784, "b": 4.306, "c": 7.372, "beta": 115.23}, "sites": [["Y", "4i", 0.1479, 0, 0.0725], ["Au", "4i", 0.0453, 0, 0.3577], ["Au", "4i", 0.3185, 0, 0.6018], ["Au", "4i", 0.3681, 0, 0.2412], ["Si", "4i", 0.1891, 0, 0.6927], ["Si", "4i", 0.4914, 0, 0.8355]], "relaxed_in": "r²SCAN", "starting_structure": "a calculated one from the Alexandria database", "slab": {"atoms": 60, "thickness_A": 10.8, "surface_cell": {"a": 7.37, "b": 14.29, "gamma": 87.4}}}, "values": {"surface_energy_J_per_m2": 1.16, "work_function_eV": 4.35, "tensile_surface_stress_averaged_over_directions_N_per_m": 1.2, "outer_atoms_move_out_from_slab_middle_A": {"Y": -0.26, "Si": {"least": -0.02, "greatest": 0.12}, "Au": {"least": -0.26, "greatest": 0.35}}}, "ground_state": {"method": "r²SCAN", "program": "dft", "energy_above_hull_meV_per_atom": 27, "magnetic_order": "none"}, "notes_on_the_results": {"notes": ["The cut breaks 11.4 Y–Si (3.18 to 3.35 Å), 7.6 Au–Si (2.46 to 2.51 Å), 7.6 Y–Au (3.09 to 3.10 Å) and 5.7 Au–Au (2.97 Å) bonds per nm², besides 3.8 Au–Si (3.02 Å) contacts, for the two new faces together."]}, "run_times": {"this_property": ["The learned potential PET-OMat, first guess at the structure, which DFT may not use (12 atoms): 12 s on 4 vCPUs (AMD EPYC).", "The learned potential PET-OMat, screening and relaxations of candidate slabs, 3 runs (at most 112 atoms): from 46 s (1 face) to 4.2 min (15 faces) on 16 vCPUs (Intel Xeon), summing to 5.9 min.", "r²SCAN relaxation in a fixed cell, 4 runs (cell with vacuum): from 45 s (24 atoms, 45 k-points, 7 steps) to 1.8 min (60 atoms, 15 k-points, 9 steps) on 16 vCPUs (Intel Xeon), summing to 4.5 min.", "r²SCAN single point, 7 runs: from 40 s (24 atoms, 104 k-points, cell with vacuum) to 2.1 min (60 atoms, 32 k-points, cell with vacuum) on 16 vCPUs (Intel Xeon), summing to 8.8 min.", "Together these used 5.1 vCPU-hours.", "These runs were for 4 cuts of its faces together."]}}